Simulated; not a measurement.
{"formula": "NpPuO5", "space_group": "C2/c", "property": "Bader charges", "method": {"name": "r²SCAN+U (U = 1 eV on Np and 1 eV on Pu), with Bader's analysis of the density", "program": "our DFT code", "known_error": "In our tests on over 100 crystals, our DFT code's and VASP's mean charges of an element differed by 0.01 e in the median, and by about 0.3 e at most, in perchlorates, where our DFT code's match a calculation with all the electrons."}, "notes": ["Sites are numbered by element in the order of the structure's list, and are given only where an element's atoms differ by 0.05 e or more.", "A Bader charge is not an oxidation state: in a salt it's usually smaller, and in an alloy it also counts how the atoms share the space.", "Our own script averages the atoms' charges, and gives any maximum of the density on a bond between two like atoms of a non-metal or metalloid to those atoms.", "The values leave out spin–orbit coupling.", "The remaining notes are on the crystal's structure and ground state.", "The ground state's moments on neptunium and plutonium are the spins alone, without the orbital moments that spin–orbit coupling brings. The real moments on neptunium and plutonium, and their order, may be quite different, or they may vanish.", "r²SCAN+U can choose the wrong magnetic order, or give one to a crystal that really has none."], "caution": "The crystal's structure or ground state is in some doubt; see the notes after the results.", "structure": {"cell": {"a": 9.275, "b": 6.588, "c": 8.176, "beta": 115.54}, "sites": [["Np", "4e", 0, 0.458, 0.25], ["Pu", "4a", 0, 0, 0], ["O", "4e", 0, 0.0983, 0.25], ["O", "8f", 0.0128, 0.2941, 0.9698], ["O", "8f", 0.2225, 0.4634, 0.3526]], "relaxed_in": "r²SCAN+U (U = 1 eV on Np and 1 eV on Pu)", "starting_structure": "a calculated one from the Alexandria database"}, "values": {"mean_charges_e": {"Np": 2.73, "Pu": 2.62, "O": -1.07}, "charges_of_unlike_sites_e": {"O1": -1.15, "O2": -1.08, "O3": -1.02}, "mean_basin_volumes_Å3": {"Np": 15.9, "Pu": 15.6, "O": 16.2}}, "ground_state": {"method": "r²SCAN+U", "program": "our DFT code", "energy_above_hull_meV_per_atom": 66, "magnetic_order": "ferromagnetic", "kind_of_order_is_decided_in_this_method": false}, "notes_on_the_results": {"notes": ["The remaining notes are on the crystal's structure and ground state.", "The magnetic order is undecided, since the lowest states are too close to rank with confidence.", "The gap depends on the order: in r²SCAN+U and on the same k-points, another state, with opposed spins and no net moment, has a gap that is 0.11 eV wider."]}, "run_times": {"this_property": ["Our DFT code, r²SCAN+U single point with Bader charges (14 atoms, 192 k-points, spin-polarised): 64 s on 16 vCPUs (Intel Xeon)."]}}